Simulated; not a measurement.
{"formula": "PuSiPO", "space_group": "Pmc2_1", "property": "relaxed structure and formation energy", "method": {"name": "r²SCAN", "program": "dft", "known_error": "On compounds of Pa to Cm in our tests, with or without rVV10, it missed over 50 measured formation enthalpies by 0.07 to 0.08 eV per atom and 147 volumes by 2.2% on average."}, "notes": ["A learned potential took the relaxation's first steps, and DFT finished it. No distortion of lower symmetry was looked for, except any that an order of spins or orbitals brings, so the crystal may be unstable against one.", "The values with spin–orbit coupling rest on a further run, with no atom moved and the spins started along c. All the others leave it out. With Pa to Cm we haven't tested the coupling's effect on the formation energy against measurement, and it can differ much between functionals and between programs.", "The hull is built from a list of measured and predicted phases of these elements, in the same method. Most of those were relaxed by a learned potential and then loosely by DFT, which in a few left the potential's cell as it was.", "In our tests the cohesive energies of Th to Cm missed by up to 1 eV per atom.", "The density takes Pu's mass number as 244.", "The states at the Fermi level are averaged over about 0.1 eV.", "Our list of phases has no other structure of this formula, so none was compared.", "A partly filled 5f shell has several states in r²SCAN, and a calculation can end in one that is up to 0.1 eV per atom above the lowest, with another gap and another ranking of the magnetic orders. In our tests, r²SCAN's volumes for metals with moments on plutonium ran from 6% too small to 10% too large.", "The moments on plutonium are the spins alone, without the orbital moment, which opposes the spin and is usually as large or larger. The real moments on plutonium, and their order, may be quite different, and in many such metals they vanish. With five 5f electrons plutonium's real moment is about 1 μB at most, and with six it is zero, so a larger spin here doesn't mean a larger real moment.", "Plutonium has no stable isotope, so this crystal is radioactive.", "DFT can miss strong correlation in the 5f bands of plutonium, so the real states at the Fermi level may be quite different.", "r²SCAN can give a metal moments that are too large, or that the real one lacks, and can choose the wrong order."], "structure": {"cell": {"a": 4.664, "b": 5.755, "c": 5.56}, "sites": [["Pu", "2a", 0, 0.2524, 0], ["Si", "2b", 0.5, 0.1673, 0.4407], ["P", "2a", 0, 0.2524, 0.4935], ["O", "2b", 0.5, 0.0968, 0.1143]], "relaxed_in": "r²SCAN", "before_relaxation": {"source": "a calculated one from the Open Quantum Materials Database", "space_group": "Pmc2_1", "cell": {"a": 4.623, "b": 5.986, "c": 5.673}, "sites": [["Pu", "2a", 0, 0.2495, 0], ["Si", "2b", 0.5, 0.1611, 0.4428], ["P", "2a", 0, 0.2614, 0.4938], ["O", "2b", 0.5, 0.0874, 0.1222]]}}, "values": {"formation_energy_eV_per_atom": -1.309, "energy_above_hull_meV_per_atom": 566, "cohesive_energy_eV_per_atom": 4.84, "band_gap_eV": 0.0, "states_at_fermi_level_per_eV_per_atom": 0.57, "unenhanced_sommerfeld_coefficient_mJ_per_K2_per_mol_of_atoms": 1.34, "density_g_per_cm3": 7.1, "volume_Å3_per_atom": 18.66, "magnetic_order": "antiferromagnetic", "kind_of_order_is_decided_in_this_method": true, "net_moment_μB_per_formula_unit": 0.0, "formation_energy_with_spin_orbit_eV_per_atom": -1.286, "band_gap_with_spin_orbit_eV": 0.0, "states_at_fermi_level_with_spin_orbit_per_eV_per_atom": 0.6, "dimensions_of_bonding": 3, "is_polar": true, "nearest_neighbours_Å": {"Si–O": 1.8, "Si–P": 2.4, "Pu–O": 2.58}, "neighbours": {"Pu": "2 O at 2.58 Å and 4 P at 2.74 to 2.90 Å", "Si": "2 O at 1.80 and 1.86 Å (110° apart) and 2 P at 2.40 Å [SiO₂P₂, with angles of 96, 99, 110 and 152°]", "P": "2 Si at 2.40 Å (152° apart) and 4 Pu at 2.74 to 2.90 Å", "O": "2 Si at 1.80 and 1.86 Å (135° apart) and 2 Pu at 2.58 Å"}, "shortest_distances_of_other_pairs_Å": {"Pu–Si": 3.37, "Si–Si": 3.38, "Pu–Pu": 3.98}, "lowest_mixture_of_other_formulas": [{"formula": "PuP", "space_group": "Fm-3m", "share_of_atoms": 0.5, "formation_energy_eV_per_atom": -1.485, "structure_is_from": "the Materials Project"}, {"formula": "SiO2", "space_group": "P3_221", "share_of_atoms": 0.375, "formation_energy_eV_per_atom": -3.021, "structure_is_from": "the Materials Project"}, {"formula": "Si", "share_of_atoms": 0.125}], "energy_above_that_mixture_meV_per_atom": 566}, "notes_on_the_results": {"notes": ["Through its 4 P and 2 O, Pu shares edges with 4 Pu and 4 Si, and corners with 6 Pu (Pu–O/P–Pu 130 to 180°) and 4 Si. Through its 2 P and 2 O, Si shares edges with 4 Pu, and corners with 4 Pu and 4 Si (Si–O/P–Si 135 to 152°).", "The formation energy is relative to distorted δ-Pu (not its usual form, antiferromagnetic in r²SCAN, unlike the real metal), diamond Si, black P (measured enthalpies usually start from red P or else from white P, which lies higher) and O₂ molecules."]}, "run_times": {"relaxation_and_ground_state": ["The learned potential PET-OMat, first guess at the structure, which DFT may not use (8 atoms): 8 s on 4 vCPUs (Intel Xeon).", "r²SCAN single point, 6 runs (8 atoms, spin-polarised): from 2.1 min (72 k-points) to 4.1 min (384 k-points, light settings) on 4 vCPUs (Intel Xeon), summing to 17 min.", "r²SCAN single point, 13 runs (spin-polarised): from 21 s (16 atoms, 180 k-points, light settings) to 2.4 min (16 atoms, 168 k-points, light settings) on 16 vCPUs, summing to 11 min.", "r²SCAN relaxation, 3 runs (spin-polarised): from 2.9 min (8 atoms, 576 k-points, 5 steps) to 3.5 min (16 atoms, 120 k-points, 7 steps) on 16 vCPUs (Intel Xeon), summing to 9.6 min.", "r²SCAN single point with band energies (16 atoms, 288 k-points, bands at 143 k-points, spin-polarised): 87 s on 16 vCPUs (Intel Xeon).", "r²SCAN single point with density of states (16 atoms, 64 k-points, 512-point k-mesh for the density of states, spin-polarised): 56 s on 16 vCPUs (Intel Xeon).", "r²SCAN+SOC single point with density of states (16 atoms, 64 k-points, 512-point k-mesh for the density of states): 6.5 min on 16 vCPUs (Intel Xeon).", "Together these used 8.9 vCPU-hours."]}}